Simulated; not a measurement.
{"formula": "CrXeF6", "space_group": "P2_1/c", "property": "relaxed structure and formation energy", "method": {"name": "r²SCAN+U+rVV10 (U = 1 eV on Cr)", "program": "dft", "known_error": "On oxides and halides with a U in our tests, it missed measured formation enthalpies by 0.03 eV per atom and volumes by 2% on average; but in 131 F-rich crystals, r²SCAN+rVV10, mostly without a U, made every volume smaller than the measured one, by 6% on average. Its competing phases and elements may have used any of our builds. Put on one zero, their energies agreed within 0.13 meV per atom in nine of ten, but about one magnetic run in fifty ended in another state."}, "notes": ["The values with spin–orbit coupling rest on a further run, with no atom moved and the spins started along c. All the others leave it out.", "The hull is built from a list of measured and predicted phases of these elements, in the same method. Most of those were relaxed by a learned potential and then loosely by DFT, which in a few left the potential's cell as it was.", "The energies of the metals with a U, and of O₂, F₂ and Cl₂, each have a shift that is fitted to measured formation enthalpies.", "In our tests on fluorides of Cr and Co, the method favoured the metal's higher valence by about 0.2 eV per metal atom, which bears on the energy above the hull.", "A label such as F1 counts that element's sites, in the structure's order.", "Our list of phases has no other structure of this formula, so none was compared.", "In our tests on five chlorides and bromides, the gap in r²SCAN with a U was up to 1.5 eV too narrow. We have tested no fluoride, whose gap may be several eV too narrow.", "r²SCAN+U+rVV10 can choose the wrong magnetic order, or give one to a crystal that really has none."], "caution": "Some of these results are doubtful; see the notes after them.", "values": {"formation_energy_eV_per_atom": -1.879, "energy_above_hull_meV_per_atom": 4, "band_gap_eV": 1.58, "gap_is_direct": false, "least_direct_gap_eV": 1.59, "density_g_per_cm3": 3.79, "volume_Å3_per_atom": 16.29, "magnetic_order": "antiferromagnetic", "kind_of_order_is_decided_in_this_method": true, "net_moment_μB_per_formula_unit": 0.0, "formation_energy_with_spin_orbit_eV_per_atom": -1.888, "band_gap_with_spin_orbit_eV": 1.57, "dimensions_of_bonding": 1, "is_polar": false, "nearest_neighbours_Å": {"Cr–F": 1.72, "Xe–F": 1.94}, "neighbours": {"Cr": "6 F at 1.72 to 2.01 Å [CrF₆ octahedron, uneven bonds, angles 80 to 99°]", "Xe": "2 F at 1.94 and 2.13 Å (176° apart)", "F1": "2 Cr at 1.91 Å (141° apart)", "F2, F3 and F4": "1 Cr at 1.72 to 1.76 Å", "F5": "1 Cr at 2.01 Å and 1 Xe at 2.13 Å (Cr–F–Xe 127°)", "F6": "1 Xe at 1.94 Å"}, "shortest_distances_of_other_pairs_Å": {"Cr–Cr": 3.6}, "lowest_mixture_of_other_formulas": [{"formula": "CrF3", "space_group": "R-3c", "share_of_atoms": 0.5, "formation_energy_eV_per_atom": -3.045, "structure_is_from": "the Materials Project"}, {"formula": "XeF4", "space_group": "P2_1/c", "share_of_atoms": 0.312, "formation_energy_eV_per_atom": -0.746, "structure_is_from": "the Materials Project"}, {"formula": "XeF2", "space_group": "I4/mmm", "share_of_atoms": 0.188, "formation_energy_eV_per_atom": -0.68, "structure_is_from": "the Materials Project"}], "energy_above_that_mixture_meV_per_atom": 4}, "structure": {"cell": {"a": 7.339, "b": 7.192, "c": 12.325, "beta": 126.73}, "sites": [["Cr", "4e", 0.0119, 0.0942, 0.259], ["Xe", "4e", 0.3801, 0.6544, 0.6126], ["F", "4e", 0.0316, 0.1524, 0.8104], ["F", "4e", 0.1037, 0.1553, 0.1602], ["F", "4e", 0.1593, 0.549, 0.1887], ["F", "4e", 0.2715, 0.0475, 0.4087], ["F", "4e", 0.2953, 0.6488, 0.4147], ["F", "4e", 0.4744, 0.6508, 0.7973]], "relaxed_in": "r²SCAN+U+rVV10 (U = 1 eV on Cr)", "before_relaxation": {"source": "a measured one from the Crystallography Open Database", "space_group": "P2_1/c", "cell": {"a": 7.666, "b": 7.268, "c": 12.389, "beta": 126.97}, "sites": [["Cr", "4e", 0.0093, 0.0859, 0.2573], ["Xe", "4e", 0.3879, 0.6559, 0.6164], ["F", "4e", 0.0307, 0.1634, 0.8017], ["F", "4e", 0.0914, 0.1373, 0.1564], ["F", "4e", 0.15, 0.5485, 0.1891], ["F", "4e", 0.2628, 0.047, 0.4048], ["F", "4e", 0.2871, 0.6308, 0.4148], ["F", "4e", 0.4956, 0.668, 0.8026]]}}, "measured": ["Measured at 293 K: a = 7.666 Å, b = 7.268 Å, c = 12.389 Å and β = 126.97° (Lutar et al., European Journal of Solid State and Inorganic Chemistry 29, 713, 1992; COD 4030443). The relaxed volume is 5.5% smaller. In the measured cell, the relaxed fractional coordinates put every atom within 0.19 Å of its measured place."], "notes_on_the_results": {"notes": ["DFT reaches this structure both by itself and after a learned potential has taken the relaxation's first steps. No distortion of lower symmetry was looked for, except any that an order of spins or orbitals brings, so the crystal may be unstable against one.", "Its volume ends 5% smaller than in the measured structure from which it began. The calculation leaves out thermal and zero-point expansion.", "Through its 6 F, Cr shares corners with 2 Cr (Cr–F–Cr 141°). That count leaves out Xe.", "The strongest bonds, judged by their lengths, form chains, and the shortest contact between those is F–F at 2.78 Å.", "The formation energy is relative to Cr's fitted energy, Xe atoms and F₂'s fitted energy.", "The relaxed crystal is itself among the listed phases, one from the Materials Project, and the Materials Project or the COD lists a sample in its space group.", "Occupations of the d shells' natural orbitals, out of 1 for each spin, with U = 1 eV on Cr: Cr, majority 0.96 × 2, 0.37, 0.32, 0.27 and minority 0.30, 0.25, 0.22, 0.15, 0.13.", "The electrons with a U may settle in several states, and this is the lowest that a search found in this cell.", "The band gap is indirect, from the zone-boundary point k = (0, 0.5, 0) to the zone-boundary point k = (0.5, 0.5, −1). The least direct gap lies at the zone-boundary point k = (0, 0.5, 0). Here k is in the reciprocal axes of the conventional cell."]}, "run_times": {"relaxation_and_ground_state": ["The learned potential PET-OMat, first guess at the structure, which DFT may not use (32 atoms): 19 s on 4 vCPUs (AMD EPYC).", "r²SCAN+U+rVV10 single point, 21 runs (spin-polarised): from 14 s (32 atoms, 24 k-points, light settings) to 31 s (64 atoms, 12 k-points, light settings) on 16 vCPUs, summing to 7.0 min.", "r²SCAN+U+rVV10 search for the lowest filling of the orbitals, 3 runs (32 atoms, 4 k-points, spin-polarised, light settings): 53 s to 4.1 min each on 4 vCPUs (AMD EPYC), summing to 8.9 min.", "r²SCAN+U+rVV10 relaxation, 7 runs (32 atoms, spin-polarised): from 22 s (24 k-points, 2 steps) to 2.5 min (72 k-points, 5 steps) on 16 vCPUs (AMD EPYC), summing to 8.1 min.", "r²SCAN+U+rVV10 single point (32 atoms, 24 k-points, light settings): 18 s on 16 vCPUs (AMD EPYC).", "r²SCAN+U+rVV10 single point with band energies, 3 runs (32 atoms, spin-polarised): from 29 s (18 k-points, bands at 13 k-points) to 1.9 min (72 k-points, bands at 54 k-points) on 16 vCPUs (AMD EPYC), summing to 3.3 min.", "r²SCAN+U+rVV10+SOC single point with band energies (32 atoms, 18 k-points, bands at 13 k-points): 7.1 min on 16 vCPUs (AMD EPYC).", "Together these used 7.5 vCPU-hours."]}}